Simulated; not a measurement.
{"formula": "RbCrSnO4", "space_group": "Pm", "property": "magnetic ground state among collinear orders", "method": {"name": "r²SCAN+U (U = 1 eV on Cr)", "program": "dft", "known_error": "On oxides and halides with a U in our tests, it told rightly whether a magnet has a net moment or is an antiferromagnet in 158 of 184, missed measured ordered moments by 0.3 μB on average, and gave an order to 10 of 11 that really have none. Its competing phases and elements may have used any of our builds. Put on one zero, their energies agreed within 0.13 meV per atom in nine of ten, but about one magnetic run in fifty ended in another state."}, "notes": ["The moments are spins alone, and a site's is that within a sphere whose radius is about 0.4 of its atom's shortest bond.", "The values with spin–orbit coupling rest on a further run, with no atom moved and the spins started along c. All the others leave it out.", "In our tests on oxides, the gap in r²SCAN with a U missed measured ones by 0.5 eV on average, and was about as often too wide as too narrow."], "caution": "Some of these results are doubtful; see the notes after them.", "values": {"magnetic_order": "antiferromagnetic", "kind_of_order_is_decided_in_this_method": true, "net_moment_μB_per_formula_unit": 0.0, "site_moments_μB": {"Cr": [2.49, -2.49]}, "with_spin_orbit": {"sizes_of_spin_moments_μB": {"Cr": 2.49}}, "without_it_on_the_same_k_points": {"sizes_of_spin_moments_μB": {"Cr": 2.49}}, "list_of_orders": [{"order": "the ground state's order (spins opposed in none of the Cr–Cr pairs at 3.14 Å, all at 5.26 Å and all at 6.83 Å)", "energy_meV_per_magnetic_atom": -5.7}, {"order": "spins opposed in none of the Cr–Cr pairs at 3.14 Å, all at 5.26 Å and none at 6.83 Å", "energy_meV_per_magnetic_atom": -5.7}, {"order": "parallel spins", "energy_meV_per_magnetic_atom": 0}, {"order": "spins opposed in none of the Cr–Cr pairs at 3.14 Å, none at 5.26 Å and all at 6.83 Å", "energy_meV_per_magnetic_atom": 0.0}, {"order": "spins opposed in all of the Cr–Cr pairs at 3.14 Å, all at 5.26 Å and all at 6.83 Å", "energy_meV_per_magnetic_atom": 12.7}]}, "structure": {"cell": {"a": 5.263, "b": 3.136, "c": 6.828, "beta": 104.09}, "sites": [["Rb", "1a", 0, 0, 0], ["Cr", "1a", 0.1417, 0, 0.507], ["Sn", "1b", 0.6367, 0.5, 0.4932], ["O", "1a", 0.5216, 0, 0.6562], ["O", "1a", 0.7659, 0, 0.3404], ["O", "1b", 0.0254, 0.5, 0.6542], ["O", "1b", 0.2458, 0.5, 0.3501]], "relaxed_in": "r²SCAN+U (U = 1 eV on Cr)", "starting_structure": "a calculated one, made by putting other elements into a structure from the Materials Project or the Crystallography Open Database and relaxing it with the learned potential PET-OMat"}, "ground_state": {"method": "r²SCAN+U", "program": "dft", "energy_above_hull_meV_per_atom": 4}, "notes_on_the_results": {"notes": ["By their coarse meshes of k-points, the list's energies can be several meV off.", "Spins are parallel out to 3.14 Å, and opposed in all of the Cr–Cr pairs at 5.26 Å and in all at 6.13 Å. The spins form alternating (1 0 −1) layers, 4.6 Å apart.", "This is the lowest state found from 11 collinear starts. The list's distances and energies, per Cr, are from rougher runs with fewer k-points, on the structure relaxed from parallel spins. With the full k-points, and relaxed only where that promised a gain, this state lies 5.7 meV per Cr below parallel spins. Relaxing this order promised next to no gain, so its structure is the one to which the parallel start relaxed. The list leaves out further states, from +2.7 up."]}}